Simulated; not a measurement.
{"series": "NiSi(010) | 7 atomic planes of N-terminated TiN(111) | another conductor", "what_changes": "that conductor, and with it the match of the lattices", "about": "These values are gathered from the members' own records, and the series may have further members that aren't given here. A pair of members is compared in the methods that have both. The methods disagree on it if two put it in opposite orders, each by more than any stated margin, and it's otherwise too close to tell if one is within that margin. Signs are counted likewise. A percentage is null where the mean size is within the margin. Agreement between methods doesn't show that they're right.", "quantities": [{"quantity": "the specific resistance at 300 K, in fΩ m²", "methods_and_checks": ["Landauer transmission at zero bias between perfect leads, by plane-wave DFT, with every method on one structure. The value is 1/G − (1/G₁ + 1/G₂)/2, where G₁ and G₂ are the ballistic conductances of the two leads alone. This method missed its lab check. On sharp joins of 27 pairs of elemental metals, the main method differed from the resistances measured in cold, mostly sputtered multilayers by a factor of 1.8 on average, with 16 too high, and several off by over threefold. A magnet counted by a quarter of the sum of its two spins' resistances. Without the 4 pairs that mix most in those samples the mean factor was 1.6. Where two pairs' measurements differ by over 75%, it ordered them rightly 83% of the time. Through a layer of h-BN it was many orders of magnitude under the one measurement, whose transferred sheet may not have been in clean contact. We found no usable measurement for a conducting liner, a residue or a compound's join."], "members": [{"member": "Mo(110)", "note": "5:19:20 cells of NiSi:TiN:Mo, with their closest rows of metal or Si atoms 0° apart and strains of up to 3.0%. Other forms, in r²SCAN: 4.59 (0.01 J/m² higher).", "r²SCAN": 4.73, "PBEsol": 4.33, "LAK": 4.97}, {"member": "NiSi(010)", "note": "4:15:4 cells of NiSi:TiN:NiSi, with their closest rows of metal or Si atoms 5° apart and strains of up to 3.7%. In r²SCAN, PBEsol and LAK: a crystal's potential in the slab strays from its bulk's by over 0.15 eV somewhere, so the slab may be too short. Other forms, in r²SCAN: 4.83 (0.04 J/m² higher).", "r²SCAN": 4.78, "PBEsol": 4.37, "LAK": 4.98}, {"member": "W(110)", "note": "4:15:16 cells of NiSi:TiN:W, with their closest rows of metal or Si atoms 0° apart and strains of up to 4.1%. In r²SCAN, PBEsol and LAK: a crystal's potential in the slab strays from its bulk's by over 0.15 eV somewhere, so the slab may be too short. Other forms, in r²SCAN: 6.4 (0.02 J/m² higher).", "r²SCAN": 7.32, "PBEsol": 6.67, "LAK": 7.76}], "agreement": {"margin": 0.02, "all methods": {"on_each_member's_sign": {"agree": 3, "disagree": 0}, "on_each_pair's_order": {"agree": 2, "disagree": 0, "too_close_to_tell": 1}}, "PBEsol against r²SCAN": {"on_each_member's_sign": {"agree": 3, "disagree": 0}, "on_each_pair's_order": {"agree": 3, "disagree": 0}, "mean_difference": -0.487, "mean_absolute_difference_as_percent_of_the_mean_size": 8.7, "mean_absolute_difference_in_changes_between_members_as_percent_of_their_mean_size": 9.7}, "LAK against r²SCAN": {"on_each_member's_sign": {"agree": 3, "disagree": 0}, "on_each_pair's_order": {"agree": 2, "disagree": 0, "too_close_to_tell": 1}, "mean_difference": 0.293, "mean_absolute_difference_as_percent_of_the_mean_size": 5.2, "mean_absolute_difference_in_changes_between_members_as_percent_of_their_mean_size": 9.3}}}, {"quantity": "the work of adhesion (the least, where several interfaces were parted), in J/m²", "methods_and_checks": ["Plane-wave DFT, at 0 K, with the other methods as single points. Works of adhesion missed our lab check, on 12 similar pairs, nearly all with Cu. Clean cells at 0 K differed from the measurements, most of which were made hot, by 99% of their size on average (10 too high)."], "members": [{"member": "Mo(110)", "note": "5:19:20 cells of NiSi:TiN:Mo, with their closest rows of metal or Si atoms 0° apart and strains of up to 3.0%.", "r²SCAN": 2.55, "PBEsol": 3.04, "RPBE": 1.79}, {"member": "NiSi(010)", "note": "4:15:4 cells of NiSi:TiN:NiSi, with their closest rows of metal or Si atoms 5° apart and strains of up to 3.7%.", "r²SCAN": 2.54, "PBEsol": 2.99, "RPBE": 1.77}, {"member": "W(110)", "note": "4:15:16 cells of NiSi:TiN:W, with their closest rows of metal or Si atoms 0° apart and strains of up to 4.1%.", "r²SCAN": 2.6, "PBEsol": 3.0, "RPBE": 1.84}], "agreement": {"margin": 0.05, "all methods": {"on_each_member's_sign": {"agree": 3, "disagree": 0}, "on_each_pair's_order": {"agree": 0, "disagree": 0, "too_close_to_tell": 3}}, "PBEsol against r²SCAN": {"on_each_member's_sign": {"agree": 3, "disagree": 0}, "on_each_pair's_order": {"agree": 0, "disagree": 0, "too_close_to_tell": 3}, "mean_difference": 0.447, "mean_absolute_difference_as_percent_of_the_mean_size": 17.4, "mean_absolute_difference_in_changes_between_members_as_percent_of_their_mean_size": null}, "RPBE against r²SCAN": {"on_each_member's_sign": {"agree": 3, "disagree": 0}, "on_each_pair's_order": {"agree": 1, "disagree": 0, "too_close_to_tell": 2}, "mean_difference": -0.763, "mean_absolute_difference_as_percent_of_the_mean_size": 29.8, "mean_absolute_difference_in_changes_between_members_as_percent_of_their_mean_size": null}}}]}